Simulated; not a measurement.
{"formula": "Lu15YO24", "space_group": "C2", "property": "spontaneous polarisation and its reversal", "method": {"name": "r²SCAN, by the Berry phase along a path from a relaxed non-polar structure, at 0 K", "program": "The DFT code, with our own scripts for that structure, the path, the branch and the barrier", "known_error": "In our tests on 22 ferroelectric phases, the polarisation at 0 K was typically 28% from the one measured at finite temperature and usually too high, by half or more in all five with barriers under 5 meV per atom. At worst it was 6.6 times the measured one in SrBi₂Ta₂O₉ and 3.5 times in Sn₂P₂S₆, or 1.9 and 2.3 times other published values, which we took up only after seeing those misses. No measurement tests the barrier or the field."}, "notes": ["The polarisation by this route is the change from the reference, a non-polar structure halfway to the reversed crystal, on the one branch that the Berry phase follows over 7 points of a path from there to the crystal, which are interpolated and not relaxed. It is the charge that this route carries, and one that moves other atoms, or turns whole molecules, can give another size or the opposite sign.", "The reference was relaxed with its symmetry held, and is given with its own axes, origin and order of sites.", "The shifts of the crystal's sites run from the reference to the crystal, and are measured from the mean of the O atoms.", "The ideal field comes from the path's steepest slope of the energy against the polarisation, with the whole crystal turning over at once. Real crystals switch at far lower fields, by moving the walls between domains, if they don't break down first.", "Of six far references that were found, DFT was given only the two that a learned potential, PET-OMat, chose after relaxing each itself. No value here is the potential's.", "References were sought only in the crystal's primitive cell. An antipolar order that needs a larger cell wasn't tried, and could lie far lower, even below the crystal.", "Beside a near reference, a far one is taken for the top of the polar well only where a firm path with a low barrier leads to it.", "The remaining notes are on the crystal's structure and ground state.", "The gap in r²SCAN is typically 20 to 30% too narrow, by our tests."], "caution": "Some of these results are doubtful; see the notes after them.", "values": {"spontaneous_polarisation_μC_per_cm2": null, "switching_barrier_upper_bound_meV_per_atom": 172, "polar_well_depth_upper_bound_meV_per_atom": 131, "ideal_switching_field_upper_bound_MV_per_cm": 114, "polarisation_by_this_route_μC_per_cm2": 59.4, "its_components_along_the_axes_μC_per_cm2": {"b": 59.4}, "quanta_between_branches_μC_per_cm2": {"b": 29.8}, "shifts_along_the_polarisation_Å": {"Lu1": 0.15, "Lu2": 0.03, "Lu3": 0.78, "Lu4": 0.72, "Lu5": 0.05, "Lu6": 0.3, "Lu7": 0.57, "Lu8": 0.14, "Lu9": 0.81, "Y": 0.77, "O1": 0.16, "O2": 0.07, "O3": -0.02, "O4": 0.51, "O5": 0.46, "O6": -1.16, "O7": 0.37, "O8": 0.02, "O9": 0.75, "O10": -0.58, "O11": -0.8, "O12": 0.23}, "reference_band_gap_eV": 3.64, "reference_energy_above_the_crystal_meV_per_atom": 131, "reference_structure": {"space_group": "I-4", "cell": {"a": 10.934, "c": 9.125}, "sites": [["Lu", "2a", 0, 0, 0], ["Lu", "4f", 0, 0.5, 0.006], ["Lu", "8g", 0.0038, 0.2527, 0.7786], ["Lu", "8g", 0.0265, 0.2461, 0.2128], ["Lu", "8g", 0.2134, 0.2475, 0.5127], ["Y", "2b", 0, 0, 0.5], ["O", "8g", 0.1028, 0.3791, 0.6465], ["O", "8g", 0.1036, 0.3302, 0.9895], ["O", "8g", 0.1088, 0.8604, 0.9235], ["O", "8g", 0.1174, 0.3787, 0.3454], ["O", "8g", 0.117, 0.8675, 0.6303], ["O", "8g", 0.1254, 0.8568, 0.3067]]}}, "structure": {"cell": {"a": 14.66, "b": 10.375, "c": 10.372, "beta": 134.95}, "sites": [["Lu", "2a", 0, -0.0003, 0], ["Lu", "2a", 0, 0.5, 0], ["Lu", "2b", 0, 0.0663, 0.5], ["Lu", "4c", 0.0331, 0.2822, 0.7838], ["Lu", "4c", 0.0337, 0.7836, 0.2833], ["Lu", "4c", 0.2493, 0.0326, 0.0319], ["Lu", "4c", 0.2496, 0.0333, 0.5332], ["Lu", "4c", 0.2494, 0.2836, 0.2493], ["Lu", "4c", 0.2492, 0.7821, 0.2484], ["Y", "2b", 0, 0.5653, 0.5], ["O", "4c", 0.1083, 0.1531, 0.0111], ["O", "4c", 0.1082, 0.653, 0.2055], ["O", "4c", 0.1083, 0.9131, 0.511], ["O", "4c", 0.1104, 0.4108, 0.71], ["O", "4c", 0.1192, 0.8808, 0.9778], ["O", "4c", 0.1201, 0.1859, 0.4789], ["O", "4c", 0.1199, 0.381, 0.2618], ["O", "4c", 0.1214, 0.6862, 0.7648], ["O", "4c", 0.1522, 0.1404, 0.7821], ["O", "4c", 0.1522, 0.4247, 0.0227], ["O", "4c", 0.1531, 0.9247, 0.2829], ["O", "4c", 0.1549, 0.6437, 0.5235]], "relaxed_in": "r²SCAN", "starting_structure": "a guess, made by putting other elements into another crystal's structure, and relaxing or resizing it with learned potentials"}, "ground_state": {"method": "r²SCAN", "program": "dft", "energy_above_hull_meV_per_atom": 1, "magnetic_order": "none"}, "notes_on_the_results": {"notes": ["The polarisation is given as this route's and not as the crystal's, since the crystal nearly has a centre of symmetry but for the order of its elements. The route takes ions to other sites, and the crystal's own distortion may give far less.", "The path has a hump, 54% of the way from the crystal to the reference. It may be far smaller or absent on a better path, and another route could be easier. Without the hump, the barrier would be the reference's own height.", "The path has a gap at every point that was calculated.", "Another reference, in space group F222, lies 177 meV per atom above the crystal. Its unrelaxed path's barrier is 177 meV per atom. By that route the polarisation would be 59.7 μC/cm² along −b, since other atoms end in other places, and so more or less charge is carried across the crystal.", "The search went on to far references, which take a large shear, or a shift of over 1.2 Å for some atom or 0.56 Å as a root mean square. Their paths' values are printed only for comparison, since a real crystal may well not switch by so long a route.", "A far one, in space group F222, lies 317 meV per atom above the crystal. Its unrelaxed path's barrier is 317 meV per atom, and it carries 14.7 μC/cm².", "A far one, in space group R-3, lies 0.5 meV per atom below the crystal. Its unrelaxed path's barrier is 459 meV per atom from the crystal's side and 459 from that lower structure's, and it carries 0.2 μC/cm².", "A far reference lies below the crystal, so the crystal is at best metastable."]}, "run_times": {"this_property": ["r²SCAN relaxation, 13 runs (40 atoms): from 12 s (18 k-points, 2 steps) to 60 s (3×3×3 k-mesh, 10 steps) on 16 vCPUs, summing to 6.6 min.", "r²SCAN single point, 5 runs (40 atoms): from 19 s (80 k-points) to 36 s (96 k-points) on 16 vCPUs, summing to 2.3 min.", "r²SCAN single point with band energies, 9 runs (40 atoms): from 14 s (3×3×3 k-mesh, bands at 3 k-points) to 37 s (3×3×3 k-mesh, bands at 32 k-points) on 16 vCPUs, summing to 3.6 min.", "r²SCAN single point with Berry-phase polarisation, 4 runs (40 atoms, 3×3×3 k-mesh): 31 to 47 s each on 4 vCPUs (Intel Xeon), summing to 2.6 min.", "r²SCAN single point with Berry-phase polarisation, 29 runs (40 atoms, 3×3×3 k-mesh): 17 to 36 s each on 16 vCPUs, summing to 12 min.", "The learned potential PET-OMat, screening of polarisation-switching paths (40 atoms, 6 paths): 28 s on 4 vCPUs (Intel Xeon).", "Together these used 6.8 vCPU-hours."]}}